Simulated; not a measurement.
{"formula": "MgGeP2", "space_group": "I-42d", "property": "phonon-limited carrier mobility", "of": {"carriers": "holes"}, "method": {"name": "Iterated Boltzmann equation with all phonons and electron–phonon matrix elements in PBEsol at the structure given, dipoles and quadrupoles included, on bands that our own script fitted to HSE06's, with spin–orbit coupling in the bands but not in the permittivities", "program": "ABINIT 10.8.3, and our DFT code for HSE06's bands", "known_error": "It leaves out defects, dopants and two-phonon scattering, and in our tests on ten mobilities it gave 0.7 to 3.2 times the measured value, and typically 1.7 times."}, "notes": ["The conductivity mass is the harmonic mean over three axes.", "Values without an axis are means over directions.", "The acoustic phonons' share is that of the resistivity's mean over directions, on the coarser mesh of wavevectors.", "The remaining notes are on the crystal's structure and ground state.", "The gap in r²SCAN is typically 20 to 30% too narrow, by our tests."], "caution": "Some of these results are doubtful; see the notes after them.", "structure": {"cell": {"a": 5.766, "c": 10.611}, "sites": [["Mg", "4a", 0, 0, 0], ["Ge", "4b", 0, 0, 0.5], ["P", "8d", 0.2805, 0.25, 0.125]], "relaxed_in": "r²SCAN", "starting_structure": "a calculated one from the Materials Project"}, "values": {"drift_mobility_300K_cm2_per_V_s": 330, "drift_mobility_by_axis_300K_cm2_per_V_s": {"a": 260, "c": 450}, "weighted_mobility_300K_cm2_per_V_s": 94, "diffusion_coefficient_300K_cm2_per_s": 8.5, "momentum_relaxation_time_300K_fs": 88, "acoustic_branches_share_of_resistance_to_nearest_5_percent": 10, "conductivity_mass_300K_in_electron_masses": 0.47, "conductivity_mass_by_axis_300K_in_electron_masses": {"a": 0.6, "c": 0.33}, "density_of_states_mass_of_all_valleys_300K_in_electron_masses": 0.44, "effective_density_of_states_300K_1e19_per_cm3": 0.72, "modelled_seebeck_coefficient_at_1e18_per_cm3_300K_microvolt_per_K": 340, "modelled_highest_power_factor_300K_microwatt_per_cm_K2": 11, "electronic_permittivity": 8.4, "static_permittivity": 10.8, "highest_phonon_energy_meV": 51}, "ground_state": {"method": "r²SCAN", "program": "our DFT code", "energy_above_hull_meV_per_atom": 4, "magnetic_order": "none"}, "notes_on_the_results": {"notes": ["Of the holes, 85% lie in one valley at Γ and 15% in eight valleys near k = (0.14, 0, 0.22) in the cell's reciprocal vectors (131 meV further from the gap). The valleys' places and number are PBEsol's.", "The permittivities are PBEsol's, with its gap widened by 0.76 eV, as much as HSE06 widens it between PBEsol's edges. 1/ε∞ − 1/ε₀, together with the polar phonons' energy, sets how strongly those of long wavelength scatter. At shorter wavelengths the scattering keeps more of PBEsol's own screening.", "The Seebeck coefficient and the power factor are from a model with these carriers alone, in which the conductivity is a power of the energy, fitted to the Boltzmann equation's solution. The power factor is the highest within the doping that the model covers, at about 9 × 10¹⁸ per cm³. The model leaves out scattering by dopants, screening by their carriers, and phonon drag. In our tests on 19 samples of seven crystals, within the doping that it covers, it gave 0.3 to 1.4 times the measured Seebeck coefficients, and typically 0.8 times. It gave 1.2 to 6 times four measured power factors. With a third as many wavevectors the power factor is 20% higher.", "With PBEsol's own bands (conductivity mass 0.5 mₑ) and electronic permittivity (9.7), the mobility would be about the same. With a third as many wavevectors for the carriers, the mobility is 5% higher. That is for the mean. The coarser mesh gives 270 in the basal plane and 480 along c.", "The power factor's model takes all the valleys as one band. Where some lie a little further from the gap, as here, that can leave it too low, by as much as half."]}, "run_times": {"this_property": ["ABINIT, PBEsol search for band valleys with its ground state (8 atoms, bands with spin–orbit coupling): 24 min on 32 vCPUs (AMD EPYC).", "ABINIT, PBEsol DFPT electron–phonon coupling with its ground state and iterative Boltzmann mobilities (8 atoms, 3×3×3 q-mesh, k-meshes up to 34×34×34 near the band edge, bands with spin–orbit coupling): 76 min on 60 vCPUs (Intel Xeon)."]}}